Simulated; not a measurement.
{"formula": "Ga2S3", "space_group": "Imm2", "property": "band gap under pressure", "method": {"name": "r²SCAN, from cells of slightly less and more volume with the shape and atoms relaxed, at 0 K", "program": "dft", "known_error": "In our tests of r²SCAN on nine mostly stiff crystals without moments, the gap's dE/d ln V was on average 1.0 eV from the measured one and its dE/dP 7 meV per GPa, though a soft crystal's error per GPa can be many times that."}, "notes": ["The remaining notes are on the crystal's structure and ground state.", "The gap in r²SCAN is typically 20 to 30% too narrow, by our tests."], "values": {"gap_slope_with_pressure_meV_per_GPa": 59.6, "gap_slope_with_log_volume_eV": -2.11, "least_direct_gap_slope_with_log_volume_eV": -2.0, "hydrostatic_bulk_modulus_GPa": 35.4}, "measured": ["Measured on Ga2S3 (Cc): bulk modulus 49 GPa (powder, high-pressure X-ray diffraction data of Lai et al.).", "Measured on Ga2S3 (Cc): bulk modulus 47 GPa (powder, high-pressure X-ray diffraction)."], "structure": {"cell": {"a": 3.677, "b": 11.139, "c": 5.365}, "sites": [["Ga", "4d", 0, 0.1592, 0], ["S", "2a", 0, 0, 0.2434], ["S", "4d", 0, 0.3337, 0.236]], "relaxed_in": "r²SCAN", "starting_structure": "a calculated one from the Alexandria database"}, "ground_state": {"method": "r²SCAN", "program": "dft", "energy_above_hull_meV_per_atom": 0, "band_gap_eV": 1.95, "magnetic_order": "none"}, "notes_on_the_results": {"notes": ["With 2% less and more volume (steps of 0.02 in ln V), and the shape and atoms relaxed, the pressure changes by +0.75 and −0.67 GPa, which is a bulk modulus of 35.4 GPa. Each 1% of volume changes a by 0.21%, b by 0.30% and c by 0.49%.", "The r²SCAN gap changes by +43 meV when squeezed and by −41 meV when stretched, so dE/d ln V is −2.11 eV and dE/dP is 59.6 meV per GPa.", "The least direct gap changes by +41 meV when squeezed and by −39 meV when stretched, so its dE/d ln V is −2.00 eV and its dE/dP is 56.7 meV per GPa."]}, "run_times": {"this_property": ["r²SCAN relaxation in a fixed cell, 8 runs (5 atoms, 360 k-points): from 10 s (1 step) to 22 s (4 steps) on 4 vCPUs (AMD EPYC), summing to 2.3 min.", "r²SCAN single point with band energies, 3 runs (5 atoms, bands at 47 k-points): from 6 s (96 k-points) to 7 s (72 k-points) on 4 vCPUs (AMD EPYC), summing to 19 s.", "Together these used 10 vCPU-minutes."]}}